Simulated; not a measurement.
{"formula": "La6MgZn5", "space_group": "Immm", "property": "phonon-limited electrical resistivity", "method": {"name": "An attempt at harmonic phonons and their coupling to the electrons by linear response in r²SCAN, without spin–orbit coupling", "program": "dft", "known_error": "In our tests, several metals that have been made had an imaginary phonon in PBEsol, and of the 48 that didn't, three had one in r²SCAN."}, "structure": {"cell": {"a": 5.347, "b": 7.574, "c": 16.071}, "sites": [["La", "4g", 0, 0.2665, 0], ["La", "8l", 0, 0.2425, 0.3277], ["Mg", "2b", 0, 0.5, 0.5], ["Zn", "2c", 0.5, 0.5, 0], ["Zn", "4i", 0, 0, 0.1542], ["Zn", "4j", 0.5, 0, 0.3335]], "relaxed_in": "r²SCAN", "starting_structure": "a calculated one from the Alexandria database"}, "values": {"resistivity_300K_microohm_cm": null}, "ground_state": {"method": "r²SCAN", "program": "dft", "energy_above_hull_meV_per_atom": 7, "magnetic_order": "none"}, "notes_on_the_results": {"notes": ["No value is given. In r²SCAN it has an imaginary harmonic phonon, of 1.0i meV at q = (0, 0, 1) in the reciprocal axes of the cell that is given, which is small enough to be an error of the meshes or the functional. In that phonon, Zn has 56% of the atoms' mean square displacement, La 27% and Mg 17%. That displacement is 100% along a. Of the mean square motion between Zn and its nearest neighbours (La), 4% is along the bonds and the rest across them. The interpolated phonons have a larger imaginary one, of 2.0i meV, which may be a real instability or the interpolation's fault. There were 2 runs, in which the phonons' mesh, the k-points and the Fermi surface's mesh stood for supercells of the following widths. At 16, 32 and 96 Å, some phonons came out imaginary between the calculated wavevectors. At 19, 37 and 111 Å, a calculated phonon was imaginary, at 1.0i meV. No larger mesh was tried, by our limits on a calculation's memory and time."]}, "run_times": {"this_property": ["r²SCAN single point, 2 runs (12 atoms): 11 s (24 k-points) and 34 s (243 k-points) on 4 vCPUs (Intel Xeon).", "r²SCAN relaxation (12 atoms, 135 k-points, 2 steps): 10 s on 16 vCPUs (Intel Xeon).", "r²SCAN DFPT electron–phonon coupling with its ground state, Boltzmann resistivity and Eliashberg equations, completed despite an imaginary phonon, 2 runs (12 atoms): 96 min (72 k-points, 9-point q-mesh, 1,944-point fine k- and q-mesh) and 2.7 h (128 k-points, 16-point q-mesh, 3,456-point fine k- and q-mesh) on 60 vCPUs (Intel Xeon).", "Together these used 258 vCPU-hours."]}}